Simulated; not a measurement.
{"formula": "ZnSbAsO6", "space_group": "P-31c", "property": "band gap", "method": {"name": "HSE06, without phonons or spin–orbit coupling, but for the values that name the coupling", "program": "dft", "known_error": "In our tests on 31 oxides and halides of Zn, Cd, Ga, In, Ge, Sn or Sb, HSE06's gap was nearly always narrower than the measured one, by 0.55 eV on average."}, "notes": ["HSE06's band edges were sought on its k-mesh, at points where the ground state's bands lie at or near their edges, and where its own levels pointed to a narrower gap. So a place that symmetry doesn't fix is usually taken from those bands, and is only rough.", "The change that spin–orbit coupling makes to the gap is from HSE06 made self-consistent with it.", "Coordinates of k are in the reciprocal axes of the conventional cell."], "structure": {"cell": {"a": 4.994, "c": 8.97}, "sites": [["Zn", "2b", 0, 0, 0], ["Sb", "2c", "1/3", "2/3", 0.25], ["As", "2d", "2/3", "1/3", 0.25], ["O", "12i", 0.0215, 0.3685, 0.6347]], "relaxed_in": "r²SCAN", "starting_structure": "a calculated one from the Alexandria database"}, "values": {"band_gap_eV": 3.83, "gap_type": "indirect", "valence_top_at": "near k = (0.67, −0.33, 0.34)", "conduction_bottom_at": "Γ", "least_direct_gap_eV": 3.96, "least_direct_gap_at": "Γ", "band_gap_with_spin_orbit_eV": 3.83, "least_direct_gap_with_spin_orbit_eV": 3.96}, "ground_state": {"method": "r²SCAN", "program": "dft", "energy_above_hull_meV_per_atom": 53, "band_gap_eV": 2.58, "band_gap_with_spin_orbit_eV": 2.59, "magnetic_order": "none"}, "run_times": {"this_property": ["HSE06 single point with band energies, 2 runs (18 atoms): 24 s (32 k-points, bands at 1 k-point) and 36 s (75 k-points, bands at 5 k-points) on 16 vCPUs (AMD EPYC).", "HSE06+SOC single point with band energies (18 atoms, 32 k-points, bands at 1 k-point): 2.5 min on 16 vCPUs (AMD EPYC).", "Together these used 55 vCPU-minutes."]}}